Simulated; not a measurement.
{"formula": "InGaO3", "space_group": "P6_3/mmc", "property": "point defect", "of": {"defect": "interstitial In"}, "method": {"name": "r²SCAN supercell at one k-point, searched from several starting structures in PBEsol, corrected for its size, and set against HSE06's band edges, with the energies of the states that are stable or nearly so from a larger supercell of 190 atoms", "program": "VASP 6.6.1, with our DFT code for the band edges and the permittivity, and pydefect 0.10.1 for the correction", "known_error": "This sort of defect wasn't checked systematically, but donors' levels deeper than 0.1 eV were 0.4 eV from measured ones on average, and anion vacancies' 0.6 eV; formation energies were 0.5 eV off for Schottky and Frenkel pairs, nearly all in halides, and a like calculation of neutral oxygen vacancies was 0.8 eV off; those tests had no larger supercell."}, "notes": ["Charges from +3 to +1 were calculated, in a supercell of 90 atoms whose images lie 10.0 Å apart. There, at one mean-value k-point, away from Γ, VASP relaxed ten defect structures with PBEsol, and then, with r²SCAN, the best at each charge that the defect held. A relaxation stops, often at its first step in the second functional, once it is predicted to gain under 4 meV more in the first or 8 meV in the second, and that gain is counted. One that runs out of steps may have up to 50 meV left. The size correction (after Kumagai and Oba) uses a static permittivity of 9.6 to 16.1 by axis.", "The remaining notes are on the crystal's structure and ground state.", "The gap of an oxide of Zn, Cd, In or tetravalent Sn in r²SCAN is often half the real one."], "caution": "Some of these results are doubtful; see the notes after them.", "structure": {"cell": {"a": 3.321, "c": 12.045}, "sites": [["In", "2a", 0, 0, 0], ["Ga", "2c", "1/3", "2/3", 0.25], ["O", "2b", 0, 0, 0.25], ["O", "4f", "1/3", "2/3", 0.0875]], "relaxed_in": "r²SCAN", "starting_structure": "a measured one from the Crystallography Open Database"}, "values": {"host_band_gap_eV": 3.28, "stable_charges": [3, 1], "further_charges_may_be_stable": true, "transition_levels": [{"charges": "+3/+1", "above_valence_band_eV": null, "below_conduction_band_eV": null}], "formation_energy_with_fermi_level_at_valence_band_top_eV": {"+3": -3.1, "+2": 0.09, "+1": null}, "formation_energy_with_fermi_level_in_mid_gap_eV": 1.82, "growth_for_these_energies": {"favours_the_defect": "most", "chemical_potentials_from_elements_at_0_K_eV": {"In": -0.01}, "in_equilibrium_with": ["solid Ga₂O₃ from the Materials Project", "solid InO from Alexandria"]}, "opposite_growth": {"chemical_potentials_from_elements_at_0_K_eV": {"In": -2.99}, "in_equilibrium_with": ["O₂ gas at 1000 K and 1 bar", "solid Ga₂O₃ from the Materials Project"], "adds_to_formation_energy_eV": 2.98}}, "ground_state": {"method": "r²SCAN", "program": "our DFT code", "energy_above_hull_meV_per_atom": 0, "magnetic_order": "none"}, "notes_on_the_results": {"notes": ["Aligned by the mean electrostatic potential, HSE06's valence-band top lies 0.80 eV below r²SCAN's, and its conduction-band bottom 0.25 eV above r²SCAN's, whose gap is 2.22 eV with the supercell's settings. Unless it is said below, a deep level stays put while those edges move, so its depth changes by that edge's shift.", "With r²SCAN, VASP also relaxed the states that are stable or nearly so in a larger supercell, of 190 atoms whose images lie 13.8 Å apart, and corrected them likewise. That changed their energies by −0.27 eV at +3, −0.26 eV at +2 and −0.29 eV at +1. The results include those changes, while the structures and any other state's energy are the first cell's. Counting from the valence-band top, the first cell alone gave (+3/+1) not settled; (+1/0) not settled. A still larger cell might move the formation energy by up to as much again, either way.", "The level (+3/+1) isn't given: a further electron may well be held like the one before it, but this method can't show how deeply. It isn't known whether the defect can turn negative.", "At a charge of +3, it has 7 O at 2.03 to 2.47 Å. At a charge of +2, with one unpaired electron, it has 6 O at 2.03 to 2.33 Å.", "From its element at 0 K, whatever else that would form, it costs 0.01 eV less.", "These further numbers aren't settled. By r²SCAN's own states, at +3, +2 and +1, (+2/+1) lies 0.12 eV inside the conduction band. A carrier in a wide orbital is counted from its band edge there, and moves with it from r²SCAN to HSE06. The energy of so spread an electron depends on the cell. At its one k-point, the perfect crystal's lowest empty level lies 0.83 eV above the conduction-band bottom.", "Whether a charge more negative than +1 is stable isn't known, since that turns on an energy that this method can't give.", "These numbers aren't settled, and are only for information. With the Fermi level at the valence-band top, the formation energy came out at 3.27 eV or less at a charge of +1 and 6.53 eV or less at 0. A bound isn't a run's energy, but that of the next charge with a weakly bound carrier added.", "O₂ is taken as no richer than at 1000 K and 1 bar, and all else is at 0 K. With the Fermi level less than 1.03 eV above the valence-band top its energy is below zero, so it would form until it had pushed the Fermi level back.", "The size correction reaches 2.2 eV in the first supercell, so the energy at a charge of +3 is less sure. Each charge's spin was chosen at a k-point that splits degenerate levels, and in PBEsol unless another came close there, so a higher one may be the true one. Only its likeliest places were calculated, so a lower one may have been missed. Only the nearest neighbours are listed, so longer bonds may be left out. HSE06 often makes so wide a gap too narrow, by a few tenths of an eV or, in the widest, by over 2 eV, so levels may lie further from one edge or both than is given, and one just inside the true gap may be missed. The edges' error also passes into the formation energies of charged states, and of those with a shallow or localised carrier."]}, "run_times": {"this_property": ["Our DFT code, r²SCAN single point (10 atoms, 98 k-points): 6 s on 4 vCPUs (Intel Xeon Platinum 8259CL).", "Our DFT code, HSE06 single point with band energies (10 atoms, 98 k-points, bands at 5 k-points): 22 s on 16 vCPUs (AMD EPYC).", "Our DFT code, r²SCAN single point with band energies (10 atoms, 243 k-points, bands at 4 k-points): 4 s on 4 vCPUs (AMD EPYC 9R05).", "Our DFT code, r²SCAN DFPT Γ-point phonons, permittivity and Born charges with their ground state (10 atoms, 192 k-points, further k-points of its own for the field's response): 4 s on one H100 GPU.", "pydefect, finite-size charge corrections, 18 runs: 2 to 3 s each on 4 vCPUs (AMD EPYC), summing to 43 s.", "Its runs, timed or not, include those on the perfect crystal, and any on an element, but not those behind its hull of competing phases."]}}